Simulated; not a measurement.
{"formula": "Zr2PdAl3", "space_group": "P6_3/mmc", "property": "relaxed structure and formation energy", "method": {"name": "r²SCAN", "program": "dft", "known_error": "On alloys and other crystals with few anions or none in our tests, it missed measured formation enthalpies by 0.05 eV per atom and volumes by 1.5% on average. Its competing phases and elements may have used any of our builds. Put on one zero, their energies agreed within 0.13 meV per atom in nine of ten, but about one magnetic run in fifty ended in another state."}, "notes": ["A learned potential took the relaxation's first steps, and DFT finished it. No distortion of lower symmetry was looked for, except any that an order of spins or orbitals brings, so the crystal may be unstable against one.", "The hull is built from a list of measured and predicted phases of these elements, in the same method. Most of those were relaxed by a learned potential and then loosely by DFT, which in a few left the potential's cell as it was.", "In our tests the cohesive energies of 22 transition metals missed by 0.4 eV per atom on average, and a compound carries its elements' errors in proportion.", "The states at the Fermi level are averaged over about 0.1 eV.", "The formation energy is relative to ω-Zr (lower in r²SCAN than its usual form), fcc Pd (ferromagnetic in r²SCAN, unlike the real metal; the moments lower that metal by about 10 meV per Pd atom) and fcc Al.", "r²SCAN can give a metal moments that are too large, or that the real one lacks, and can choose the wrong order."], "caution": "Some of these results are doubtful; see the notes after them.", "structure": {"cell": {"a": 5.361, "c": 8.355}, "sites": [["Zr", "4f", "1/3", "2/3", 0.0693], ["Pd", "2a", 0, 0, 0], ["Al", "6h", 0.8309, 0.6618, 0.25]], "relaxed_in": "r²SCAN", "before_relaxation": {"source": "a calculated one from the Alexandria database", "space_group": "P6_3/mmc", "cell": {"a": 5.386, "c": 8.347}, "sites": [["Zr", "4f", "1/3", "2/3", 0.0696], ["Pd", "2a", 0, 0, 0], ["Al", "6h", 0.8301, 0.6602, 0.25]]}}, "values": {"formation_energy_eV_per_atom": -0.756, "energy_above_hull_meV_per_atom": 0, "cohesive_energy_eV_per_atom": 5.13, "band_gap_eV": 0.0, "states_at_fermi_level_per_eV_per_atom": 0.5, "unenhanced_sommerfeld_coefficient_mJ_per_K2_per_mol_of_atoms": 1.17, "density_g_per_cm3": 5.91, "volume_Å3_per_atom": 17.33, "magnetic_order": "ferromagnetic", "kind_of_order_is_decided_in_this_method": true, "net_moment_μB_per_formula_unit": 1.64, "dimensions_of_bonding": 3, "is_polar": false, "nearest_neighbours_Å": {"Pd–Al": 2.61, "Zr–Zr": 3.02}, "neighbours": {"Zr": "4 Zr (1 at 3.02 and 3 at 3.30 Å), 9 Al (3 at 3.07 and 6 at 3.08 Å) and 3 Pd at 3.15 Å", "Pd": "6 Al at 2.61 Å and 6 Zr at 3.15 Å [icosahedron]", "Al": "2 Pd at 2.61 Å, 4 Al (2 at 2.64 and 2 at 2.72 Å) and 6 Zr (2 at 3.07 and 4 at 3.08 Å) [icosahedron]"}, "lowest_mixture_of_other_formulas": [{"formula": "Zr6Pd7Al16", "space_group": "Fm-3m", "share_of_atoms": 0.396, "formation_energy_eV_per_atom": -0.799, "structure_is_from": "the Materials Project"}, {"formula": "Zr6Al7", "space_group": "R-3m", "share_of_atoms": 0.391, "formation_energy_eV_per_atom": -0.558, "structure_is_by_analogy": true}, {"formula": "ZrPdAl", "space_group": "P-62c", "share_of_atoms": 0.213, "formation_energy_eV_per_atom": -0.801, "structure_is_by_analogy": true}], "energy_above_that_mixture_meV_per_atom": -51}, "notes_on_the_results": {"notes": ["Another structure of this formula, one built by analogy with a form of Hf₂CuAl₃, in space group R-3m, lies 4 meV per atom above the crystal, which counts as a tie, and has nearly the same volume.", "The relaxed crystal is itself among the listed phases, one built by analogy with a form of Hf₂PdAl₃."]}, "run_times": {"relaxation_and_ground_state": ["The learned potential PET-MAD, first guess at the structure, which DFT may not use (12 atoms): 14 s on 4 vCPUs (AMD EPYC).", "r²SCAN single point, 7 runs (12 atoms): from 8 s (245 k-points, light settings) to 33 s (245 k-points, spin-polarised, light settings) on 4 vCPUs (AMD EPYC), summing to 2.2 min.", "r²SCAN single point, 10 runs (spin-polarised): from 12 s (12 atoms, 486 k-points) to 1.8 min (48 atoms, 216 k-points) on 16 vCPUs (AMD EPYC), summing to 6.8 min.", "r²SCAN relaxation, 3 runs (spin-polarised): from 12 s (12 atoms, 245 k-points, 5 steps) to 1.8 min (24 atoms, 432 k-points, 4 steps) on 16 vCPUs (AMD EPYC), summing to 2.9 min.", "r²SCAN single point (12 atoms, 245 k-points, spin-polarised, light settings): 55 s on 4 vCPUs (AMD EPYC).", "r²SCAN single point with band energies (12 atoms, 864 k-points, bands at 95 k-points, spin-polarised): 20 s on 16 vCPUs (AMD EPYC).", "Together these used 2.9 vCPU-hours."]}}